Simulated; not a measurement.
{"formula": "C27H41NO8S", "space_group": "P1", "property": "effective masses", "method": {"name": "r²SCAN+rVV10 without spin–orbit coupling or phonons, as the bare bands' conductivity masses, averaged over each edge's carriers at 300 K", "program": "The DFT code and BoltzTraP2 26.3.1"}, "notes": ["A carrier's mass is the harmonic mean over directions.", "The distance to the next band is the least at one k-point, among the states within 0.1 eV of the edge.", "A density-of-states mass gives the effective density of states at 300 K, and can lie under the conductivity mass where a band isn't parabolic.", "Values are capped at 50 mₑ. A heavier mass is only rough, and the interpolation's noise can make it far too light.", "Coordinates of k are in the reciprocal axes of the conventional cell.", "The remaining notes are on the crystal's structure and ground state.", "In a crystal of molecules, the gap in r²SCAN+rVV10 was typically 35 to 45% narrower than by G₀W₀ in our tests."], "caution": "Some of these results are doubtful; see the notes after them.", "values": {"electron_mass_mₑ": 11, "electron_masses_by_direction_mₑ": {"along a": 3.9, "at 4° from the normal to the ac plane": "over 50", "normal to the ab plane": "over 50"}, "electron_density_of_states_mass_mₑ": 7.6, "effective_density_of_conduction_states_at_300_K_per_cm3": 5.2e+20, "conduction_bottom_at": "zone-boundary point k = (−0.5, 0.5, 0.5)", "distance_to_the_next_conduction_band_eV": 0.35, "hole_mass_mₑ": "over 50", "hole_masses_by_direction_mₑ": {"at 2° from a": 39, "at 7° from the normal to the ab plane": "over 50", "at 3° from the normal to the ac plane": "over 50"}, "hole_density_of_states_mass_mₑ": 16, "effective_density_of_valence_states_at_300_K_per_cm3": 1.6e+21, "valence_top_at": "zone-boundary point k = (0.5, −0.5, 0)", "distance_to_the_next_valence_band_eV": 0.18}, "structure": {"cell": {"a": 5.961, "b": 9.18, "c": 13.043, "alpha": 90.05, "beta": 98.72, "gamma": 108.33}, "sites": [["C", "1a", 0, 0, 0], ["C", "1a", 0.0226, 0.513, 0.9809], ["C", "1a", 0.1118, 0.4627, 0.0858], ["C", "1a", 0.1404, 0.3085, 0.5278], ["C", "1a", 0.1955, 0.668, 0.9591], ["C", "1a", 0.1484, 0.3711, 0.3475], ["C", "1a", 0.2237, 0.2417, 0.6217], ["C", "1a", 0.2304, 0.305, 0.4349], ["C", "1a", 0.254, 0.0952, 0.046], ["C", "1a", 0.325, 0.1304, 0.6265], ["C", "1a", 0.402, 0.067, 0.726], ["C", "1a", 0.3941, 0.6659, 0.7101], ["C", "1a", 0.5179, 0.236, 0.1898], ["C", "1a", 0.5427, 0.7171, 0.3028], ["C", "1a", 0.6335, 0.0287, 0.7288], ["C", "1a", 0.6142, 0.9808, 0.3793], ["C", "1a", 0.6377, 0.7787, 0.7013], ["C", "1a", 0.7065, 0.9617, 0.832], ["C", "1a", 0.7169, 0.8785, 0.3225], ["C", "1a", 0.7683, 0.519, 0.9723], ["C", "1a", 0.7812, 0.7085, 0.6428], ["C", "1a", 0.8506, 0.9086, 0.1528], ["C", "1a", 0.8869, 0.4489, 0.4431], ["C", "1a", 0.9226, 0.0729, 0.9006], ["C", "1a", 0.9615, 0.8841, 0.3792], ["C", "1a", 0.9669, 0.3816, 0.5304], ["C", "1a", 0.9777, 0.4445, 0.3514], ["H", "1a", -0.0066, 0.3528, 0.1053], ["H", "1a", 0.0722, 0.0982, 0.857], ["H", "1a", 0.0312, 0.8021, 0.3455], ["H", "1a", 0.087, 0.9998, 0.3785], ["H", "1a", 0.1241, 0.714, 0.8889], ["H", "1a", 0.1244, 0.5506, 0.1448], ["H", "1a", 0.2217, 0.7485, 0.025], ["H", "1a", 0.194, 0.2873, 0.6937], ["H", "1a", 0.2207, 0.3683, 0.2764], ["H", "1a", 0.2907, 0.4529, 0.0878], ["H", "1a", 0.2624, 0.9614, 0.7406], ["H", "1a", 0.3704, 0.659, 0.9504], ["H", "1a", 0.295, 0.7169, 0.7548], ["H", "1a", 0.2896, 0.6316, 0.6329], ["H", "1a", 0.3701, 0.253, 0.4326], ["H", "1a", 0.3497, 0.0785, 0.5558], ["H", "1a", 0.4263, 0.1493, 0.7908], ["H", "1a", 0.3708, 0.7203, 0.2617], ["H", "1a", 0.4445, 0.9823, 0.3349], ["H", "1a", 0.4139, 0.5633, 0.7474], ["H", "1a", 0.5099, 0.2546, 0.2711], ["H", "1a", 0.5665, 0.3449, 0.1521], ["H", "1a", 0.5122, 0.6654, 0.3769], ["H", "1a", 0.5545, 0.9243, 0.875], ["H", "1a", 0.5837, 0.9369, 0.4555], ["H", "1a", 0.6447, 0.1752, 0.1819], ["H", "1a", 0.611, 0.645, 0.2578], ["H", "1a", 0.6405, 0.408, 0.9846], ["H", "1a", 0.7106, 0.5557, 0.8961], ["H", "1a", 0.7388, 0.0978, 0.3908], ["H", "1a", 0.6789, 0.6656, 0.5661], ["H", "1a", 0.7759, 0.1316, 0.7136], ["H", "1a", 0.7657, 0.6025, 0.0317], ["H", "1a", 0.7292, 0.2068, 0.9526], ["H", "1a", 0.7539, 0.5057, 0.4467], ["H", "1a", 0.8157, 0.6124, 0.6841], ["H", "1a", 0.898, 0.3863, 0.6024], ["H", "1a", 0.9503, 0.7947, 0.634], ["H", "1a", 0.919, 0.5001, 0.2839], ["H", "1a", 0.9462, 0.8586, 0.46], ["H", "1a", 1.0004, 0.8844, 0.9806], ["O", "1a", 0.2789, 0.143, 0.1441], ["O", "1a", 0.4143, 0.1241, 0.9946], ["O", "1a", 0.6125, 0.9126, 0.6515], ["O", "1a", 0.7367, 0.9507, 0.2205], ["O", "1a", 0.7735, 0.8345, 0.8018], ["O", "1a", 0.8358, 0.9954, 0.0696], ["O", "1a", 0.8935, 0.414, 0.7819], ["O", "1a", 0.9502, 0.8119, 0.1595], ["N", "1a", 0.8853, 0.216, 0.9265], ["S", "1a", 0.0339, 0.3774, 0.8771]], "relaxed_in": "r²SCAN+rVV10", "starting_structure": "a measured one from the Crystallography Open Database"}, "ground_state": {"method": "r²SCAN+rVV10", "program": "dft", "energy_above_hull_meV_per_atom": 164, "magnetic_order": "none"}, "notes_on_the_results": {"notes": ["The conduction band comes within 0.02 eV of its bottom at the zone-boundary point k = (0.5, −0.5, 0) too.", "Electrons, whose edge lies at the zone-boundary point k = (−0.5, 0.5, 0.5): 3.87 mₑ along a, 51 at 4° from the normal to the ac plane and 1300 normal to the ab plane, with a harmonic mean of 10.8. Their band comes within 0.02 eV of that edge at the zone-boundary point k = (0.5, −0.5, 0), where the gap counts as direct. Their density-of-states mass, with all bands and valleys, is 7.58 mₑ. At the edge's own wavevector, the next band lies 0.46 eV higher. Among the states within 0.1 eV of the edge, that vertical distance falls to about 0.35 eV.", "Holes, whose edge lies at the zone-boundary point k = (0.5, −0.5, 0): 38.7 mₑ at 2° from a, 560 at 7° from the normal to the ab plane and 910 at 3° from the normal to the ac plane, with a harmonic mean of 100. Their density-of-states mass, with all bands and valleys, is 15.7 mₑ. At the edge's own wavevector, the next band lies 0.22 eV lower. Among the states within 0.1 eV of the edge, that vertical distance falls to about 0.18 eV.", "HSE06 puts the valence top at zone-boundary point k = (−0.5, 0.5, 0.5), so the holes' masses may differ from these.", "The remaining notes are on the crystal's structure and ground state.", "The crystal's relaxation moved far from the starting structure.", "Its volume ends 9% smaller than in the measured structure from which it began. The calculation leaves out thermal and zero-point expansion."], "on_the_method": {"known_error": "We have no test on crystals of molecules or on bands as narrow as its electrons' and holes', whose masses depend strongly on the functional, and whose real carriers often hop as small polarons."}}, "run_times": {"this_property": ["r²SCAN+rVV10 single point with band energies, 5 runs (78 atoms, 16 k-points): from 10 s (bands at 1 k-point) to 2.8 min (bands at 320 k-points) on 16 vCPUs (AMD EPYC), summing to 6.6 min.", "BoltzTraP2, band interpolation and Boltzmann transport (78 atoms, 4 bands, 156 irreducible k-points): 4 s on 4 vCPUs (Intel Xeon).", "Together these used 1.8 vCPU-hours."]}}